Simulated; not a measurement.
{"formula": "Zr4Rh7Ga6", "space_group": "Im-3m", "property": "electric field gradients and quadrupole couplings", "method": {"name": "r²SCAN", "program": "dft", "known_error": "In our tests on 74 crystals, 83 quadrupole couplings of various elements lay typically 10% from the measured ones, and within 25% four times in five, though small ones can be far off."}, "notes": ["The gradients are for atoms at rest. Vzz is the tensor's principal value of largest size. A coupling is the size of eQVzz/h, for the isotope's tabulated quadrupole moment Q (Stone, IAEA, INDC(NDS)-0833, 2021). A site's number counts its element's sites in the structure's order."], "caution": "Some of these results are doubtful; see the notes after them.", "structure": {"cell": {"a": 8.161}, "sites": [["Zr", "8c", 0.25, 0.25, 0.25], ["Rh", "2a", 0, 0, 0], ["Rh", "12d", 0.25, 0, 0.5], ["Ga", "12e", 0.3121, 0, 0]], "relaxed_in": "r²SCAN", "starting_structure": "a calculated one from the Alexandria database"}, "values": {"sites": {"Zr": {"Vzz_1e21_V_per_m2": 12.8, "asymmetry": 0.0, "isotope": "91Zr", "quadrupole_coupling_size_MHz": 54.7, "highest_NQR_line_MHz": 16.4}, "Rh1": {"Vzz_1e21_V_per_m2": 0.0}, "Rh2": {"Vzz_1e21_V_per_m2": -0.68, "asymmetry": 0.0}, "Ga": {"Vzz_1e21_V_per_m2": 0.25, "asymmetry": 0.0, "Vzz_axis": "along ⟨100⟩ (towards a neighbouring Rh)", "isotope": "69Ga", "quadrupole_coupling_size_MHz": 1.01, "highest_NQR_line_MHz": 0.507}}}, "ground_state": {"method": "r²SCAN", "program": "dft", "energy_above_hull_meV_per_atom": 60, "magnetic_order": "none"}, "notes_on_the_results": {"notes": ["At Ga, a coarser mesh of k-points changes the gradient by 6%.", "Among the atoms of Ga, Vzz lies along 3 different directions.", "By Löwdin's projections, Ga's p orbital along the axis of Vzz holds 0.77 electrons, and the two across it 0.84 each on average. These counts move charge from anions to cations, so they compare only between sites with like neighbours, and to about 0.03 electron. In our tests an imbalance of under 0.2 electron followed the gradient poorly.", "At Zr and Rh2, a coarser mesh of k-points may change the gradient by up to a quarter, or by 0.04 × 10²¹ V/m² where it is small."]}, "run_times": {"this_property": ["r²SCAN single point with electric field gradients (17 atoms, 9×9×9 k-mesh): 13 s on 16 vCPUs (Intel Xeon).", "r²SCAN single point with electric field gradients (17 atoms, 7×7×7 k-mesh): 33 s on 4 vCPUs (Intel Xeon).", "r²SCAN single point (17 atoms, 7×7×7 k-mesh): 47 s on 4 vCPUs (Intel Xeon).", "Together these used 8.8 vCPU-minutes."]}}